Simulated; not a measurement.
{"material": "amorphous SiO₂/largely crystalline HfO₂ with an oxide layer of 75% Tl and 25% La", "family": "dipole layers between amorphous silica and largely crystalline hafnia", "design": {"dopant": "Tl", "codopant": "La", "share": 25}, "added_cations_1e14_per_cm2": {"La": 1.81, "Tl": 5.44}, "method": "Learned potentials made this structure. NEP89 quenched the two films, and PET-MAD relaxed them, and then, with every mass set to 25 u, melted the middle of the stack at 5000 K, held it at 3200 K for 4.5 ps, cooled it to 1400 K in 9 ps and then to 100 K, and relaxed it. r²SCAN at 500 eV (PAW, Γ point, dipole correction) then relaxed it for up to 12 steps, towards 0.12 eV/Å. Atoms tagged 0 stayed where the potentials put them, and those tagged 2 moved as one body. The undoped stacks' and crystalline oxides' values were calculated beforehand in the DFT code, with the same PAW files. A threshold shift is the vacuum step of a blank, which is the same stack with a layer of HfO₂, less this stack's.", "check_against_measurements": "This method missed its check: for six elements, differences between mean shifts were 0.32 V off, where 0.25 was allowed and predicting no change gives 0.44. That supports a large change's direction, and not its size. The other quantities are unchecked. No measured shift was compared for Tl.", "limits": "There is no silicon channel, gate metal or fixed charge, and the layer was put at the interface by hand. The potentials have no explicit long-range electrostatics. PET-MAD's energies favour large dipoles more than r²SCAN's do, so it probably exaggerates differences between layers. The slab's free faces can set its gap. The melt's height is fixed by an assumed volume for each oxide, which the added thickness mostly repeats.", "note": "This is one small glass. Its step scatters from glass to glass by 0.6 to 1.2 V, depending on the layer, so only the mean of many is a prediction. A state's shares are as the DFT code divides it among the atoms, and another division would give other shares.", "zero_of_the_shifts": "The blank only adds HfO₂ to HfO₂, which should shift nothing, yet its vacuum step lies 0.26 ± 0.05 V from that of the stack with no layer, for an unknown cause. So the zero of these shifts is unsure by about that much, and those from the blank were mostly more negative than the measured ones.", "threshold_shift_of_all_cells_V": {"mean": -1.09, "standard_error": 0.087, "cells": 125, "mean_from_the_stack_with_no_layer": -0.82}, "r2SCAN": {"vacuum_step_hafnia_less_silica_eV": 2.892, "slab_gap_eV": 0.916, "highest_filled_state_shares": {"O": 0.95, "Si": 0.0, "Hf": 0.05, "Tl": 0.0, "La": 0.0}, "lowest_empty_state_shares": {"O": 0.37, "Si": 0.07, "Hf": 0.0, "Tl": 0.55, "La": 0.0}, "threshold_shift_V": -4.309, "largest_force_left_eV_per_angstrom": 0.065, "dopants": {"La": {"effective_coordination_number": 4.93, "oxygen_bond_angstrom": 2.386, "share_of_its_oxygens_on_Si": 0.44, "share_of_its_oxygens_on_Hf": 0.67}, "Tl": {"effective_coordination_number": 3.73, "oxygen_bond_angstrom": 2.688, "share_of_its_oxygens_on_Si": 0.83, "share_of_its_oxygens_on_Hf": 0.26}}, "Si_O_Si_bridges": 43, "oxygens_on_one_Si": 10, "O_O_bonds": 0}, "structure_from_the_learned_potentials": {"cell_angstrom": [10.5, 10.5, 29.0], "elements": "O O O O O O Si O O O O O Si Si O O Si O O Si O O Si Si O O O Si O Si Si O O O O O Si O O O Si O O Si Si Si O Si Si Si Si Si O O Si Si O O O O O Si O O Si O O O O O O O Hf O Hf Hf O Hf Hf Hf O Hf O O O O O O O Hf Hf O Hf Hf O O O O Hf O O O Hf O O O O Hf O O O O O Hf O O O Hf Hf Hf O Hf O O O Hf Hf O O O O O O O O O O Hf Hf O O O Hf O Tl Tl Tl O Tl O Tl La O O Tl O La O", "tags": "11011101000011110100001111110101011001101010001011111001111110011000000121112121222212212121211121221121211211122111211112222122112212222121112211111111111111", "positions_angstrom": [[1.276, 1.559, 11.486], [7.333, 7.852, 12.254], [5.738, 10.232, 6.168], [1.602, 4.926, 16.804], [2.989, 5.115, 14.822], [3.921, 0.591, 10.777], [6.43, 6.566, 7.396], [9.454, 4.895, 10.288], [1.25, 0.537, 7.281], [0.655, 1.933, 5.16], [3.642, 8.702, 6.606], [6.142, 5.999, 8.917], [1.118, 0.578, 14.603], [5.347, 7.183, 9.825], [10.042, 1.373, 8.967], [2.717, 0.482, 14.172], [0.728, 7.141, 7.797], [1.763, 7.418, 15.68], [9.621, 7.134, 5.25], [8.644, 1.46, 8.135], [10.139, 5.967, 7.554], [3.02, 0.403, 5.488], [1.688, 5.84, 15.446], [8.641, 4.03, 11.442], [6.369, 1.17, 11.187], [5.016, 1.095, 13.377], [6.393, 8.436, 9.922], [10.428, 5.316, 13.01], [0.461, 9.756, 5.055], [5.726, 7.824, 12.565], [0.999, 1.764, 8.317], [0.308, 5.701, 14.504], [2.16, 6.698, 7.144], [0.778, 6.992, 9.425], [5.044, 2.506, 9.398], [4.944, 6.432, 6.681], [1.363, 0.512, 5.664], [7.571, 2.389, 8.937], [8.525, 9.886, 11.007], [7.773, 0.113, 7.909], [3.823, 1.349, 9.359], [8.379, 9.39, 5.738], [7.071, 3.723, 11.037], [7.14, 9.61, 6.795], [4.124, 10.233, 6.545], [3.674, 7.267, 7.316], [4.016, 2.648, 15.159], [10.28, 2.947, 6.145], [10.063, 6.439, 10.405], [5.097, 0.407, 11.921], [7.818, 8.494, 10.808], [6.518, 2.435, 10.205], [0.849, 4.053, 12.531], [0.056, 8.493, 7.201], [9.87, 8.713, 5.748], [4.118, 1.085, 14.79], [8.841, 4.903, 12.815], [5.2, 9.339, 12.189], [1.181, 0.689, 16.189], [8.813, 7.407, 10.106], [0.345, 1.882, 13.934], [9.252, 5.818, 6.198], [8.962, 2.128, 6.683], [5.017, 6.842, 11.375], [0.395, 2.46, 12.397], [9.746, 4.379, 5.554], [3.961, 7.389, 8.912], [6.796, 8.162, 7.459], [7.65, 5.815, 6.603], [4.055, 0.388, 8.039], [0.745, 3.134, 7.461], [2.372, 2.02, 9.124], [5.074, 6.743, 22.415], [3.328, 4.88, 18.562], [4.789, 0.804, 18.15], [8.621, 6.116, 18.385], [5.073, 2.859, 23.888], [6.933, 8.398, 19.943], [3.323, 4.155, 23.518], [10.368, 2.941, 19.869], [1.574, 2.86, 23.89], [6.825, 9.406, 23.516], [10.324, 0.376, 22.13], [6.824, 2.905, 21.934], [3.011, 10.079, 18.662], [5.076, 8.111, 23.886], [5.073, 0.051, 23.94], [10.471, 9.756, 18.128], [3.322, 2.904, 21.933], [3.636, 3.976, 16.647], [3.324, 9.405, 23.516], [6.836, 1.306, 18.281], [6.821, 4.155, 23.518], [1.32, 5.68, 18.774], [5.111, 7.077, 20.34], [1.567, 4.163, 20.134], [3.324, 0.377, 22.126], [5.079, 2.966, 17.96], [8.572, 6.741, 22.416], [10.327, 8.156, 21.93], [8.5, 2.119, 20.261], [6.741, 7.134, 18.359], [10.324, 9.403, 23.517], [5.189, 5.277, 16.655], [3.325, 5.628, 22.129], [1.982, 7.075, 20.046], [8.271, 9.784, 19.882], [1.573, 6.741, 22.414], [4.717, 0.289, 16.083], [8.017, 9.607, 16.808], [10.116, 1.828, 18.216], [8.574, 8.11, 23.887], [8.573, 0.052, 23.945], [6.612, 2.869, 19.68], [2.854, 2.207, 17.949], [9.955, 4.642, 18.905], [10.325, 2.903, 21.936], [8.647, 0.295, 18.299], [1.366, 0.685, 18.18], [3.368, 3.188, 19.805], [10.438, 6.951, 18.02], [5.075, 1.492, 22.415], [3.325, 8.154, 21.931], [1.573, 5.301, 23.941], [5.073, 5.301, 23.943], [5.267, 5.662, 18.737], [1.574, 1.491, 22.418], [8.575, 2.86, 23.891], [8.405, 6.9, 20.248], [4.889, 1.64, 20.183], [8.57, 5.301, 23.944], [6.822, 5.627, 22.128], [4.096, 7.333, 17.988], [6.827, 8.156, 21.93], [1.573, 8.11, 23.885], [6.826, 0.379, 22.128], [1.575, 0.051, 23.943], [3.564, 8.312, 19.567], [10.323, 4.155, 23.52], [1.509, 1.616, 20.184], [5.115, 4.253, 20.25], [8.256, 6.722, 16.414], [8.576, 1.493, 22.419], [10.321, 5.628, 22.13], [8.381, 0.178, 13.372], [3.832, 4.132, 12.863], [2.499, 8.228, 13.482], [9.333, 2.594, 11.776], [0.638, 9.831, 11.038], [0.338, 9.747, 14.114], [7.138, 3.818, 16.101], [10.095, 8.412, 16.251], [5.429, 9.538, 19.114], [0.178, 6.532, 11.926], [5.892, 3.112, 6.887], [7.201, 4.55, 18.653], [6.189, 7.906, 16.268], [5.392, 7.452, 14.051]]}, "structure_after_r2SCAN": {"cell_angstrom": [10.5, 10.5, 29.0], "elements": "O O O O O O Si O O O O O Si Si O O Si O O Si O O Si Si O O O Si O Si Si O O O O O Si O O O Si O O Si Si Si O Si Si Si Si Si O O Si Si O O O O O Si O O Si O O O O O O O Hf O Hf Hf O Hf Hf Hf O Hf O O O O O O O Hf Hf O Hf Hf O O O O Hf O O O Hf O O O O Hf O O O O O Hf O O O Hf Hf Hf O Hf O O O Hf Hf O O O O O O O O O O Hf Hf O O O Hf O Tl Tl Tl O Tl O Tl La O O Tl O La O", "tags": "11011101000011110100001111110101011001101010001011111001111110011000000121112121222212212121211121221121211211122111211112222122112212222121112211111111111111", "positions_angstrom": [[1.094, 1.842, 11.388], [7.304, 7.952, 12.178], [5.738, 10.232, 6.168], [1.005, 5.183, 16.66], [2.394, 5.365, 14.629], [3.838, 0.618, 10.737], [6.43, 6.566, 7.396], [9.291, 5.079, 10.149], [1.25, 0.537, 7.281], [0.655, 1.933, 5.16], [3.642, 8.702, 6.606], [6.142, 5.999, 8.917], [0.699, 0.693, 14.457], [5.344, 7.21, 9.822], [10.04, 1.373, 8.945], [2.296, 0.577, 14.061], [0.728, 7.141, 7.797], [1.262, 7.678, 15.513], [9.621, 7.134, 5.25], [8.644, 1.46, 8.135], [10.139, 5.967, 7.554], [3.02, 0.403, 5.488], [1.133, 6.094, 15.333], [8.428, 4.216, 11.267], [6.224, 1.346, 11.247], [4.654, 1.2, 13.338], [6.321, 8.509, 9.86], [10.049, 5.519, 12.949], [0.461, 9.756, 5.055], [5.705, 7.934, 12.535], [0.999, 1.764, 8.317], [-0.272, 5.941, 14.454], [2.16, 6.698, 7.144], [0.741, 7.046, 9.416], [5.001, 2.521, 9.301], [4.944, 6.432, 6.681], [1.363, 0.512, 5.664], [7.536, 2.373, 8.914], [8.383, 10.075, 10.922], [7.773, 0.113, 7.909], [3.798, 1.365, 9.331], [8.379, 9.39, 5.738], [6.883, 3.897, 10.82], [7.14, 9.61, 6.795], [4.124, 10.233, 6.545], [3.674, 7.267, 7.316], [3.413, 2.834, 14.954], [10.28, 2.947, 6.145], [9.936, 6.597, 10.336], [4.966, 0.512, 11.93], [7.745, 8.654, 10.747], [6.443, 2.494, 10.155], [0.505, 4.265, 12.509], [0.056, 8.493, 7.201], [9.87, 8.713, 5.748], [3.654, 1.268, 14.677], [8.496, 5.098, 12.623], [5.225, 9.465, 12.145], [0.601, 0.692, 16.044], [8.755, 7.619, 9.96], [-0.0, 2.05, 13.806], [9.252, 5.818, 6.198], [8.962, 2.128, 6.683], [5.012, 6.911, 11.37], [0.129, 2.667, 12.294], [9.746, 4.379, 5.554], [3.961, 7.389, 8.912], [6.796, 8.162, 7.459], [7.65, 5.815, 6.603], [4.055, 0.388, 8.039], [0.745, 3.134, 7.461], [2.375, 2.056, 9.073], [4.367, 7.088, 22.274], [2.655, 5.043, 18.407], [4.137, 1.073, 18.06], [7.979, 6.451, 18.226], [4.366, 3.204, 23.748], [6.231, 8.678, 19.798], [2.616, 4.5, 23.378], [9.687, 3.308, 19.727], [0.867, 3.205, 23.75], [6.118, 9.752, 23.375], [9.617, 0.722, 21.989], [6.116, 3.251, 21.793], [2.345, 10.39, 18.629], [4.369, 8.457, 23.745], [4.366, 0.397, 23.8], [9.841, 10.092, 18.12], [2.615, 3.25, 21.793], [3.018, 4.18, 16.511], [2.617, 9.751, 23.375], [6.184, 1.581, 18.202], [6.114, 4.501, 23.377], [0.726, 6.002, 18.645], [4.42, 7.406, 20.191], [0.88, 4.506, 20.029], [2.617, 0.723, 21.986], [4.517, 3.188, 17.657], [7.865, 7.087, 22.275], [9.62, 8.501, 21.789], [7.838, 2.433, 20.082], [6.027, 7.43, 18.158], [9.617, 9.748, 23.376], [4.486, 5.514, 16.535], [2.618, 5.973, 21.988], [1.229, 7.374, 20.005], [7.544, 10.072, 19.672], [0.866, 7.087, 22.273], [4.227, 0.491, 15.973], [7.554, 10.142, 16.523], [9.515, 2.183, 18.045], [7.867, 8.456, 23.746], [7.866, 0.398, 23.804], [5.945, 3.198, 19.533], [2.254, 2.451, 17.793], [9.322, 4.982, 18.713], [9.618, 3.248, 21.795], [8.033, 0.685, 18.191], [0.735, 0.995, 18.091], [2.64, 3.472, 19.713], [9.854, 7.262, 17.881], [4.368, 1.838, 22.275], [2.618, 8.5, 21.791], [0.866, 5.646, 23.8], [4.366, 5.647, 23.802], [4.532, 5.995, 18.559], [0.867, 1.837, 22.277], [7.868, 3.206, 23.75], [7.709, 7.219, 20.057], [4.198, 1.951, 20.016], [7.863, 5.647, 23.804], [6.115, 5.973, 21.988], [3.113, 7.489, 17.983], [6.12, 8.502, 21.79], [0.866, 8.455, 23.744], [6.119, 0.725, 21.987], [0.868, 0.396, 23.803], [2.812, 8.596, 19.519], [9.616, 4.501, 23.379], [0.835, 1.97, 20.028], [4.425, 4.543, 20.038], [7.741, 7.288, 16.318], [7.869, 1.838, 22.278], [9.614, 5.973, 21.99], [8.067, 0.442, 13.459], [3.374, 4.277, 12.789], [2.415, 8.254, 13.511], [9.103, 2.778, 11.595], [0.49, 9.979, 11.214], [-0.096, 9.94, 13.814], [6.401, 3.877, 16.088], [9.639, 8.776, 16.201], [4.773, 9.755, 18.805], [-0.069, 6.713, 11.881], [5.84, 3.191, 6.918], [6.563, 4.856, 18.495], [5.813, 8.53, 16.177], [5.284, 7.619, 14.004]]}, "run_times": ["melt and quench of 2 cells with the learned potential PET-MAD, 64 runs (158 atoms): 2,806 to 4,915 s each on 4 vCPUs (AMD EPYC, Intel Xeon).", "r²SCAN relaxation, 125 runs (158 atoms): 82 to 870 s each on 16 vCPUs (AMD EPYC, Intel Xeon).", "HSE06 single point, 4 runs (158 atoms): 416 to 994 s each on 16 vCPUs (AMD EPYC, Intel Xeon)."]}